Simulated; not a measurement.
{"formula": "NaCuSc2Se4", "space_group": "Cmcm", "property": "band gap", "method": {"name": "HSE06, without phonons or spin–orbit coupling, but for the values that name the coupling", "program": "dft", "known_error": "In our tests on 80 compounds of Cu or Ag, HSE06 missed the measured gap by 0.35 eV on average, and was usually too narrow."}, "notes": ["HSE06's band edges were sought on its k-mesh, at points where the ground state's bands lie at or near their edges, and where its own levels pointed to a narrower gap. So a place that symmetry doesn't fix is usually taken from those bands, and is only rough.", "Coordinates of k are in the reciprocal axes of the conventional cell."], "values": {"band_gap_eV": 1.39, "gap_type": "indirect", "valence_top_at": "Γ", "conduction_bottom_at": "zone-boundary point k = (0, 1, 0)", "least_direct_gap_eV": 1.6, "least_direct_gap_at": "near k = (0, 0.67, 0)", "band_gap_with_spin_orbit_eV": 1.35}, "structure": {"cell": {"a": 3.872, "b": 13.002, "c": 13.766}, "sites": [["Na", "4c", 0, 0.1218, 0.25], ["Cu", "4c", 0, 0.8431, 0.25], ["Sc", "8f", 0, 0.3671, 0.0686], ["Se", "4a", 0, 0, 0], ["Se", "4c", 0, 0.451, 0.25], ["Se", "8f", 0, 0.2691, 0.6109]], "relaxed_in": "r²SCAN", "starting_structure": "a calculated one from the Alexandria database"}, "ground_state": {"method": "r²SCAN", "program": "dft", "energy_above_hull_meV_per_atom": 23, "band_gap_eV": 0.76, "magnetic_order": "none"}, "notes_on_the_results": {"notes": ["The gap with spin–orbit coupling is HSE06's, less the 0.04 eV that the coupling takes from the gap in r²SCAN on this structure."]}, "run_times": {"this_property": ["HSE06 single point with band energies (16 atoms, 40 k-points, bands at 4 k-points): 81 s on 16 vCPUs (Intel Xeon).", "r²SCAN+SOC single point with band energies (16 atoms, 48 k-points, with a search for the band edges over many further k-points): 25 s on 16 vCPUs (Intel Xeon).", "Together these used 28 vCPU-minutes.", "Of these, the runs added for a study of the band edges with spin–orbit coupling (methods run: r²SCAN+SOC) used 6.7 vCPU-minutes.", "A calculation may also rest on runs that weren't added for it."]}}